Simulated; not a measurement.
{"formula": "Rb2LaHgF8", "space_group": "P-1", "property": "orbital make-up of the electronic states", "method": {"name": "r²SCAN, with Löwdin's projections of the states", "program": "our DFT code", "known_error": "In our tests on 61 crystals, our DFT code and VASP agreed within 0.05 eV on a centre and 1 point on a share nine times in ten, but another choice of orbitals often changes a share by 10 to 60% of itself, and typically moves a centre by 0.1 eV, or by 0.3 for an early metal's d and 0.7 for a metal's p."}, "notes": ["Our DFT code projects the states on free atoms' orbitals, made orthogonal by Löwdin's method, and our own script averages over energy, so counts and shares are approximate.", "A shell's centre is the mean energy of the middle 80% of its filled states, over all its element's atoms, and its marks are the means around their 10% and 90% points. Its count includes its share of the bonds, so a formally empty shell has one too.", "What a shell has below the lowest energy that is counted, as in the 2s bands of N, O and F, is left out, so its count can be short.", "Energies are from the valence-band top, and states are counted down to −12 eV, or −17 for Rb 4p and Hg 5d. A shell may have gaps between its marks, so its centre is a mean and needn't be a level. Weight in a distant band can pull a mark far out, and the centre too.", "The shares of the highest filled and the lowest empty state are means over any states that are degenerate with them. Those within 0.3 eV can differ, since a flatter band nearby can outweigh that state.", "The rest of the states lies in shells that aren't named, such as most elements' outer s, or in no orbital, as between the atoms. Most metals' empty p shells aren't projected on, so their neighbours' counts and shares take in part of that weight.", "The d shell of La is wide enough to take in part of the neighbours' states, so its weight in the filled states can be too high.", "The f shell of La is empty in the free atom, so its count is mixed in from other states, and its weight in the filled states depends much on the projection.", "These states are calculated without spin–orbit coupling, which would split Hg 5d and Rb 4p.", "The remaining notes are on the crystal's structure and ground state.", "r²SCAN can choose the wrong magnetic order, or give one to a crystal that really has none."], "caution": "The crystal's structure or ground state is in some doubt; see the notes after the results.", "values": {"filled_shells": {"Rb 4p": {"electrons_per_atom": 6.0, "centre_eV": -7.06, "lower_mark_eV": -7.3, "upper_mark_eV": -6.6}, "La 5d": {"electrons_per_atom": 0.9, "centre_eV": -2.03, "lower_mark_eV": -3.2, "upper_mark_eV": -1.1}, "La 4f": {"electrons_per_atom": 0.2, "centre_eV": -1.11, "lower_mark_eV": -2.3, "upper_mark_eV": -0.4}, "Hg 5d": {"electrons_per_atom": 9.5, "centre_eV": -4.83, "lower_mark_eV": -6.0, "upper_mark_eV": -1.7}, "F 2p": {"electrons_per_atom": 5.6, "centre_eV": -1.55, "lower_mark_eV": -3.6, "upper_mark_eV": -0.5}}, "shares_within_0.3_eV_of_the_valence_band_top_percent": {"F 2p": 69, "Hg 5d": 28, "the rest": 2}, "shares_within_0.3_eV_of_the_conduction_band_bottom_percent": {"F 2p": 64, "Hg 5d": 32, "the rest": 3}, "shares_of_the_highest_filled_state_percent": {"F 2p": 68, "Hg 5d": 30, "the rest": 2}, "shares_of_the_lowest_empty_state_percent": {"F 2p": 64, "Hg 5d": 32, "La 5d": 1, "the rest": 3}, "other_spins_edge_below_the_valence_band_top_eV": 0.29, "other_spins_edge_above_the_conduction_band_bottom_eV": 3.68, "top_and_bottom_have_opposite_spins": true}, "structure": {"cell": {"a": 4.104, "b": 6.494, "c": 8.143, "alpha": 86, "beta": 89.49, "gamma": 86.58}, "sites": [["Rb", "2i", 0.4996, 0.5009, 0.7438], ["La", "1a", 0, 0, 0], ["Hg", "1b", 0, 0, 0.5], ["F", "2i", 0.0291, 0.2251, 0.7661], ["F", "2i", 0.0413, 0.1796, 0.2749], ["F", "2i", 0.4146, 0.8084, 0.4828], ["F", "2i", 0.4966, 0.2047, 0.0222]], "relaxed_in": "r²SCAN", "starting_structure": "a calculated one from the Alexandria database"}, "ground_state": {"method": "r²SCAN", "program": "our DFT code", "energy_above_hull_meV_per_atom": 59, "magnetic_order": "ferromagnetic", "kind_of_order_is_decided_in_this_method": false}, "notes_on_the_results": {"notes": ["The highest energy at which Rb 4p holds most of the states is −6.86 eV, and the next band begins 0.25 eV above that.", "The remaining notes are on the crystal's structure and ground state.", "The magnetic order is undecided, since the lowest states are too close to rank with confidence.", "At its size, the gap in r²SCAN is typically 20 to 40% too narrow, by our tests, and can be under half the real one."]}, "run_times": {"this_property": ["Our DFT code, r²SCAN single point with density of states (12 atoms, 140 k-points, 882-point k-mesh for the density of states, spin-polarised): 2.7 min on 16 vCPUs (Intel Xeon)."]}}